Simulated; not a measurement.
{"formula": "Mg4B6O12Se", "space_group": "I-43m", "property": "spin–orbit splittings at the band edges", "method": {"name": "r²SCAN with spin–orbit coupling", "program": "dft", "known_error": "In our tests on 11 semiconductors with no atom heavier than tellurium, r²SCAN's split-off energies were typically 5% under the measured ones (in Carrier and Wei, arXiv:cond-mat/0403409), while its gaps are usually too narrow, and its spin splittings have had only one test against measurement (Sakano et al., arXiv:1205.3005)."}, "notes": ["The bands, and so the gap, were made self-consistent with spin–orbit coupling, with no atom moved.", "The remaining notes are on the crystal's structure and ground state.", "The gap in r²SCAN is typically 20 to 30% too narrow, by our tests."], "structure": {"cell": {"a": 7.729}, "sites": [["Mg", "8c", 0.1868, 0.1868, 0.1868], ["B", "12d", 0.25, 0.5, 0], ["O", "24g", 0.1461, 0.1461, 0.4339], ["Se", "2a", 0, 0, 0]], "relaxed_in": "r²SCAN", "starting_structure": "a guess, made by putting other elements into another crystal's structure, and relaxing or resizing it with learned potentials"}, "values": {"r²SCAN_gap_without_the_coupling_eV": 6.08, "r²SCAN_gap_with_the_coupling_eV": 6.01, "valence_top_at": "Γ", "conduction_bottom_at": "Γ", "valence_split_off_energy_eV": 0.22, "valence_spin_splitting_meV": 0, "conduction_spin_splitting_meV": 0, "conduction_spin_splitting_coefficient_α_eV_Å": "under 0.05"}, "ground_state": {"method": "r²SCAN", "program": "dft", "energy_above_hull_meV_per_atom": 0, "magnetic_order": "none"}, "notes_on_the_results": {"notes": ["Without the coupling, the valence edge at Γ is a threefold level. With it, the edge there is fourfold, counting spins, and a twofold level lies 217 meV lower, which is the split-off energy.", "Without the coupling, the conduction edge isn't a threefold level that lies clear of the other bands, so it gets no split-off energy.", "Spins at the valence edge: the band's two branches lie within 1 meV of each other. At Γ the level is fourfold, or nearly, so no one linear coefficient describes it.", "Spins at the conduction edge: the band's two branches lie within 1 meV of each other. Near Γ they have no splitting that is linear in k, or one with a coefficient under 0.05 eV Å."]}, "run_times": {"this_property": ["r²SCAN+SOC single point with band energies (23 atoms, 4×4×4 k-mesh, with a search for the band edges over many further k-points): 35 s on 16 vCPUs (AMD EPYC)."]}}